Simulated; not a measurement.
{"formula": "Cs2CuMnS4", "space_group": "Fddd", "property": "orbital make-up of the electronic states", "method": {"name": "r²SCAN+rVV10, with Löwdin's projections of the states", "program": "our DFT code", "known_error": "In our tests on 61 crystals, our DFT code and VASP agreed within 0.05 eV on a centre and 1 point on a share nine times in ten, but another choice of orbitals often changes a share by 10 to 60% of itself, and typically moves a centre by 0.1 eV, or by 0.3 for an early metal's d and 0.7 for a metal's p."}, "notes": ["Our DFT code projects the states on free atoms' orbitals, made orthogonal by Löwdin's method, and our own script averages over energy, so counts and shares are approximate.", "A shell's centre is the mean energy of the middle 80% of its filled states, over all its element's atoms, and its marks are the means around their 10% and 90% points. Its count includes its share of the bonds, so a formally empty shell has one too.", "Energies are from the valence-band top, and states are counted down to −12 eV, or −17 for Cs 5p and S 3p. A shell may have gaps between its marks, so its centre is a mean and needn't be a level. Weight in a distant band can pull a mark far out, and the centre too.", "The shares of the highest filled and the lowest empty state are means over any states that are degenerate with them. Those within 0.3 eV can differ, since a flatter band nearby can outweigh that state.", "The rest of the states lies in shells that aren't named, such as most elements' outer s, or in no orbital, as between the atoms. Most metals' empty p shells aren't projected on, so their neighbours' counts and shares take in part of that weight.", "The empty d shell of Cs isn't projected on, so the other atoms' shares take in part of that weight.", "These states are calculated without spin–orbit coupling, which would split Cs 5p.", "The remaining notes are on the crystal's structure and ground state.", "Without a U, the gap in r²SCAN+rVV10 of a compound with moments on an open d shell can be several times too narrow.", "r²SCAN+rVV10 can choose the wrong magnetic order, or give one to a crystal that really has none."], "caution": "The crystal's structure or ground state is in some doubt; see the notes after the results.", "values": {"filled_shells": {"Cs 5p": {"electrons_per_atom": 6.0, "centre_eV": -8.37, "lower_mark_eV": -8.6, "upper_mark_eV": -8.0}, "Cu 3d": {"electrons_per_atom": 9.5, "centre_eV": -2.63, "lower_mark_eV": -4.0, "upper_mark_eV": -0.8}, "Mn 3d": {"electrons_per_atom": 5.4, "centre_eV": -3.26, "lower_mark_eV": -4.6, "upper_mark_eV": -1.1}, "S 3p": {"electrons_per_atom": 4.8, "centre_eV": -2.85, "lower_mark_eV": -4.6, "upper_mark_eV": -0.7}}, "shares_within_0.3_eV_of_the_valence_band_top_percent": {"S 3p": 64, "Cu 3d": 22, "Mn 3d": 11, "the rest": 3}, "shares_within_0.3_eV_of_the_conduction_band_bottom_percent": {"S 3p": 50, "Mn 3d": 35, "Cu 3d": 5, "the rest": 10}, "shares_of_the_highest_filled_state_percent": {"S 3p": 64, "Cu 3d": 19, "Mn 3d": 15, "the rest": 2}, "shares_of_the_lowest_empty_state_percent": {"S 3p": 44, "Mn 3d": 33, "Cu 3d": 6, "the rest": 16}, "other_spins_edge_below_the_valence_band_top_eV": 0.18, "other_spins_edge_above_the_conduction_band_bottom_eV": 0.95, "top_and_bottom_have_opposite_spins": false}, "structure": {"origin_choice": 2, "cell": {"a": 5.533, "b": 13.529, "c": 23.911}, "sites": [["Cs", "16g", 0.125, 0.125, 0.3016], ["Cu", "8a", 0.125, 0.125, 0.125], ["Mn", "8b", 0.125, 0.125, 0.625], ["S", "32h", 0.1055, 0.2854, 0.8245]], "relaxed_in": "r²SCAN+rVV10", "starting_structure": "a calculated one from the Alexandria database"}, "ground_state": {"method": "r²SCAN+rVV10", "program": "our DFT code", "energy_above_hull_meV_per_atom": 25, "magnetic_order": "ferromagnetic", "kind_of_order_is_decided_in_this_method": false}, "notes_on_the_results": {"notes": ["The highest energy at which Cs 5p holds most of the states is −8.12 eV, and the next band begins 2.50 eV above that.", "The remaining notes are on the crystal's structure and ground state.", "The magnetic order is undecided, since the lowest states are too close to rank with confidence."]}, "run_times": {"this_property": ["Our DFT code, r²SCAN+rVV10 single point with density of states (16 atoms, 6×6×6 k-mesh, 11×11×11 k-mesh for the density of states, spin-polarised): 4.0 min on 16 vCPUs (Intel Xeon)."]}}